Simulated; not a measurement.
{"formula": "CsCr3O8", "space_group": "Pnma", "property": "altermagnetism and spin splitting", "method": {"name": "r²SCAN+U (U = 1 eV on Cr)", "program": "dft", "known_error": "Its classing of a given order agreed with a second analysis for all 137 antiferromagnets in our tests, so it is as sure as the calculated order and structure."}, "notes": ["These values belong to the calculated collinear order, which may well not be the real one, and another order would have others.", "The remaining notes are on the crystal's structure and ground state.", "A real form can lie above another if it is made at high pressure or temperature. DFT can also misrank two forms, as r²SCAN puts rutile above anatase, and hcp Co above bcc.", "In our tests on oxides, the gap in r²SCAN with a U missed measured ones by 0.5 eV on average, and was about as often too wide as too narrow.", "r²SCAN+U can choose the wrong magnetic order, or give one to a crystal that really has none."], "structure": {"cell": {"a": 16.205, "b": 5.493, "c": 8.339}, "sites": [["Cs", "4c", 0.22, 0.25, 0.0115], ["Cr", "4c", 0.1083, 0.25, 0.5447], ["Cr", "4c", 0.4193, 0.25, 0.634], ["Cr", "4c", 0.4554, 0.25, 0.2398], ["O", "4c", 0.0165, 0.25, 0.4621], ["O", "4c", 0.1795, 0.25, 0.4131], ["O", "4c", 0.3344, 0.25, 0.7308], ["O", "4c", 0.3934, 0.25, 0.4401], ["O", "8d", 0.0279, -0.0021, 0.1758], ["O", "8d", 0.1198, 0.0008, 0.6581]], "relaxed_in": "r²SCAN+U (U = 1 eV on Cr)", "starting_structure": "a measured one from the Crystallography Open Database"}, "values": {"is_altermagnet": false, "largest_spin_moment_within_a_sphere_μB": 2.31, "best_other_order_less_best_altermagnet_meV_per_magnetic_atom": -6.9}, "ground_state": {"method": "r²SCAN+U", "program": "dft", "energy_above_hull_meV_per_atom": 6, "magnetic_order": "antiferromagnetic"}, "notes_on_the_results": {"notes": ["In the calculated order, spins are parallel out to 5.06 Å, and opposed in all of the Cr3–Cr3 pairs at 5.34 Å and in none at 5.49 Å. An element's sites are numbered as they come in the structure. The real crystal's pattern can be another.", "It isn't an altermagnet, since a translation takes one spin's atoms to the other's, which makes the two spins' bands the same at every k-point. Of the orders that were searched, the best altermagnet lies 6.9 meV per magnetic atom higher. That compares the best order of each sort on the structure and k-points of the search's rougher runs, and so leaves out what each gains by relaxing.", "The remaining notes are on the crystal's structure and ground state.", "The crystal lies 6 meV per atom above another structure of this formula, one built by analogy with a form of RbCr₃O₈, in space group C2/m."]}}